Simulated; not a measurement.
{"formula": "La9Sn3N2", "space_group": "P-3m1", "property": "Bader charges", "method": {"name": "r²SCAN, with Bader's analysis of the density", "program": "our DFT code", "known_error": "In our tests on over 100 crystals, our DFT code's and VASP's mean charges of an element differed by 0.01 e in the median, and by about 0.3 e at most, in perchlorates, where our DFT code's match a calculation with all the electrons."}, "notes": ["Sites are numbered by element in the order of the structure's list, and are given only where an element's atoms differ by 0.05 e or more.", "A Bader charge is not an oxidation state: in a salt it's usually smaller, and in an alloy it also counts how the atoms share the space.", "Our own script averages the atoms' charges, and gives any maximum of the density on a bond between two like atoms of a non-metal or metalloid to those atoms.", "The values leave out spin–orbit coupling.", "The remaining notes are on the crystal's structure and ground state.", "r²SCAN can give a metal moments that are too large, or that the real one lacks, and can choose the wrong order."], "caution": "Some of these results are doubtful; see the notes after them.", "values": {"mean_charges_e": null}, "structure": {"cell": {"a": 7.23, "c": 8.835}, "sites": [["La", "3e", 0.5, 0, 0], ["La", "6i", 0.1714, 0.8286, 0.331], ["Sn", "1a", 0, 0, 0], ["Sn", "2d", "1/3", "2/3", 0.6656], ["N", "2d", "1/3", "2/3", 0.1678]], "relaxed_in": "r²SCAN", "starting_structure": "a calculated one from the Alexandria database"}, "ground_state": {"method": "r²SCAN", "program": "our DFT code", "energy_above_hull_meV_per_atom": 46, "magnetic_order": "ferromagnetic"}, "notes_on_the_results": {"notes": ["A run for this analysis departs from the ground state's: a moment differs by 0.50 μB. So one of the two isn't converged, or they are in different states. For that reason its figures, which follow, don't count as the crystal's values.", "Bader charges, in e, as each element's mean: La +1.10, Sn −1.97 and N −1.83.", "The density has maxima away from the nuclei, whose 0.33 electrons per formula unit belong to no atom.", "Where an element's atoms differ, their charges by site are: La1 +1.24 and La2 +1.03.", "The atoms' regions have mean volumes, in Å³, of: La 26.1, Sn 44.7 and N 14.1."]}, "run_times": {"this_property": ["Our DFT code, r²SCAN single point with Bader charges, 2 runs (14 atoms, 288 k-points, spin-polarised): 88 to 90 s each on 16 vCPUs."]}}